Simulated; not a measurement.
{"formula": "TiV2Fe", "space_group": "Immm", "property": "orbital make-up of the electronic states", "method": {"name": "r²SCAN, with Löwdin's projections of the states", "program": "our DFT code", "known_error": "In our tests on 61 crystals, our DFT code and VASP agreed within 0.05 eV on a centre and 1 point on a share nine times in ten, but another choice of orbitals often changes a share by 10 to 60% of itself, and typically moves a centre by 0.1 eV, or by 0.3 for an early metal's d and 0.7 for a metal's p."}, "notes": ["Our DFT code projects the states on free atoms' orbitals, made orthogonal by Löwdin's method, and our own script averages over energy, so counts and shares are approximate.", "A shell's centre is the mean energy of the middle 80% of its filled states, over all its element's atoms, and its marks are the means around their 10% and 90% points. Its count includes its share of the bonds, so a formally empty shell has one too.", "Energies are from the Fermi level, and states are counted down to −12 eV, or −17 for Ti 3d and V 3d. A shell may have gaps between its marks, so its centre is a mean and needn't be a level. Weight in a distant band can pull a mark far out, and the centre too.", "Densities of states are of both spins, and are converged to about 5%, except beside narrow peaks and in dips. Those at the Fermi level are averaged over about 0.1 eV, so beside a steep edge they take in its tail.", "The rest of the states lies in shells that aren't named, such as most elements' outer s, or in no orbital, as between the atoms. Most metals' empty p shells aren't projected on, so their neighbours' counts and shares take in part of that weight.", "The remaining notes are on the crystal's structure and ground state.", "r²SCAN puts the magnetic metals Cr, Fe and Co too low in energy beside many of their compounds, so one that has been made can seem unstable, most of all where that element is among its competing phases."], "structure": {"cell": {"a": 2.936, "b": 4.044, "c": 8.753}, "sites": [["Ti", "2a", 0, 0, 0], ["V", "4j", 0.5, 0, 0.2616], ["Fe", "2c", 0.5, 0.5, 0]], "relaxed_in": "r²SCAN", "starting_structure": "a calculated one from the Alexandria database"}, "values": {"filled_shells": {"Ti 3d": {"electrons_per_atom": 3.0, "centre_eV": -2.03, "lower_mark_eV": -3.6, "upper_mark_eV": -0.6}, "V 3d": {"electrons_per_atom": 4.0, "centre_eV": -1.66, "lower_mark_eV": -3.3, "upper_mark_eV": -0.5}, "Fe 3d": {"electrons_per_atom": 7.0, "centre_eV": -2.04, "lower_mark_eV": -3.2, "upper_mark_eV": -1.0}}, "states_at_the_fermi_level_per_eV_per_atom": 0.54, "mean_states_per_eV_per_atom_in_ranges_from_the_fermi_level": {"−1.5 to 0 eV": 1.23, "−0.3 to 0 eV": 0.64, "0 to 0.3 eV": 0.51, "0 to 1.5 eV": 1.23}, "shares_at_the_fermi_level_percent": {"V 3d": 52, "Ti 3d": 17, "Fe 3d": 11, "the rest": 20}, "states_at_the_fermi_level_per_eV_per_atom_of_its_element": {"Ti 3d": 0.38, "V 3d": 0.56, "Fe 3d": 0.24}}, "ground_state": {"method": "r²SCAN", "program": "our DFT code", "energy_above_hull_meV_per_atom": 30, "magnetic_order": "none"}, "notes_on_the_results": {"notes": ["Within 1.5 eV of the Fermi level the density of states, per eV and atom and averaged over about 0.1 eV, is highest (2.12) at +1.05 eV. Within 1.5 eV of the Fermi level it is lowest (0.51) at +0.15 eV."]}, "run_times": {"this_property": ["Our DFT code, r²SCAN single point with density of states (4 atoms, 13×13×13 k-mesh, 23×23×23 k-mesh for the density of states): 18 s on 16 vCPUs (AMD EPYC)."]}}